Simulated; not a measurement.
{"material": "amorphous Ta₉₁Hf₉ oxide", "family": "amorphous high-κ oxides", "design": {"base": "Ta", "second": "Hf", "second_percent": 9, "third": null, "third_percent": 0, "fourth": null, "fourth_percent": 0, "nitrogen": 0}, "nominal_atomic_percent": {"Hf": 2.6, "O": 71.06, "Ta": 26.34}, "method": "One cell of this glass, which learned potentials quenched from the melt and DFT then relaxed. One cell's values scatter about the glass's. Springs kept the hot anions from pairing. So fast a quench leaves more disorder than a real glass has, and the composition may really crystallise or unmix. VASP then calculated the cells in r²SCAN+rVV10 at one k-point, without spin. A cell counts as relaxed if no force is over 0.15 eV/Å. A learned potential proposes how the ions follow a strain or a field, and directions in which it slides are pinned. That can leave one cell's modulus a fifth too high. The moduli are Voigt's averages, an upper bound. Neighbours are counted within 1.32 times the cation's usual distance to its three nearest anions, and their means are over the cations. The mean bond length averages each kind of bond's median. The formation energy is from the elements' crystals and molecules, whose runs had their own cutoff and k-meshes, with no correction. The electrons' responses are plain r²SCAN's. The spectrum is of independent electrons on a finer mesh, with the empty bands raised by HSE06's shift. Tauc's line is fitted where α is 30,000 to 200,000 per cm, and no gap is given where it ends well below the cells' lowest transitions. The index is at 633 nm, from ε∞ in a finite field, with that spectrum's dispersion.", "check_against_measurements": {"summary": "Against measurements on dense films and bulk glasses of oxides and oxynitrides, this method's mean error, and its root-mean-square error in a change, were: density 1% low and 5% (45 cases); Young's modulus 18% low and 21% (29 cases); index 1% high and 3% (34 cases); dielectric constant κ 3% low and 37% (76 cases); Tauc gap 13% low and 23% (31 cases, and 1 with no value). Over amorphous materials of all sorts, they were 1% high and 2% for 50 bond lengths, and 1% high and 13% for 53 coordination numbers. No formation energy or thermal conductivity was compared.", "properties": {"density": {"bar": "met", "least_change_taken_as_resolved": "12%"}, "Young's modulus": {"bar": "missed, with an error in a change of 21% (23% among films), against a bar of 11% and 64% for predicting no change", "least_change_taken_as_resolved": "26%"}, "refractive index": {"bar": "missed, with an error in a change of 4.1% among films, against a bar of 3.5% and 19% for predicting no change", "least_change_taken_as_resolved": "7%"}, "dielectric constant κ": {"bar": "missed, with an error in a change of 37% (45% among films), against a bar of 15% and 90% for predicting no change", "least_change_taken_as_resolved": "57%"}, "Tauc gap": {"bar": "missed, with an error in a change of 23%, against a bar of 9% and 39% for predicting no change", "least_change_taken_as_resolved": "26%"}, "mean bond length": {"bar": "missed, with an error in a change of 2.7% among films, against a bar of 2% and 22% for predicting no change", "least_change_taken_as_resolved": "4%"}, "mean coordination number": {"bar": "missed, with an error in a change of 13% (15% among films), against a bar of 10% and 69% for predicting no change", "least_change_taken_as_resolved": "17%"}}}, "atoms_in_the_cell": {"Hf": 3, "O": 71, "Ta": 26}, "density_g_per_cm3": 7.264, "youngs_modulus_gpa": 67.35, "mean_coordination": 5.31, "mean_bond_length_angstrom": 1.95, "formation_energy_ev_per_atom": -3.055, "bulk_modulus_gpa": 46.06, "shear_modulus_gpa": 26.805, "failures": [], "structure_from_the_learned_potential": {"cubic_cell_side_angstrom": 11.373, "positions_angstrom": {"Hf": [[7.751, 9.877, 10.582], [0.638, 2.528, 9.668], [1.474, 0.171, 0.249]], "O": [[7.402, 5.019, 7.966], [10.011, 2.721, 9.232], [2.534, 3.174, 3.375], [1.757, 10.22, 2.145], [8.149, 0.582, 11.137], [1.609, 4.261, 9.446], [0.321, 6.438, 10.654], [3.527, 9.53, 3.644], [2.705, 1.238, 1.678], [1.004, 9.733, 10.654], [5.727, 2.12, 9.533], [0.969, 2.386, 0.356], [8.124, 7.86, 3.665], [8.024, 0.608, 2.362], [5.169, 9.742, 1.62], [0.418, 7.928, 8.413], [7.704, 10.521, 8.567], [7.778, 1.179, 4.805], [7.771, 9.243, 1.186], [4.479, 0.561, 3.703], [9.078, 3.507, 6.549], [6.463, 2.499, 6.674], [4.148, 7.602, 0.406], [5.492, 1.055, 1.456], [10.45, 7.892, 1.65], [2.855, 6.384, 9.479], [2.808, 7.147, 4.313], [0.848, 2.218, 7.618], [9.537, 9.112, 10.073], [0.484, 4.077, 5.362], [1.641, 0.87, 9.779], [6.854, 4.926, 5.152], [2.216, 10.797, 6.963], [3.822, 9.363, 9.254], [3.327, 4.718, 5.474], [6.253, 2.772, 3.721], [4.295, 3.966, 8.3], [8.577, 10.182, 5.692], [1.602, 7.351, 1.851], [6.601, 10.362, 3.762], [6.949, 5.531, 1.263], [10.518, 0.515, 5.689], [1.158, 4.678, 1.452], [3.421, 3.289, 11.15], [3.273, 8.334, 6.757], [7.058, 2.991, 0.468], [7.623, 7.908, 7.263], [10.601, 6.198, 3.799], [3.588, 2.353, 6.351], [9.565, 2.936, 0.844], [11.111, 10.851, 8.096], [6.329, 8.491, 10.395], [4.566, 0.392, 7.911], [10.74, 5.235, 8.213], [1.825, 6.102, 7.034], [5.873, 10.91, 10.667], [3.878, 4.827, 1.771], [5.59, 7.324, 2.636], [9.806, 5.449, 1.237], [5.537, 9.816, 6.559], [0.344, 8.616, 4.244], [9.72, 9.982, 3.311], [8.571, 4.821, 10.127], [1.508, 1.36, 5.166], [9.044, 3.745, 4.025], [3.384, 10.631, 0.253], [9.086, 6.081, 6.012], [5.125, 5.414, 10.727], [5.268, 6.562, 6.444], [10.797, 0.145, 0.441], [10.354, 1.216, 3.051]], "Ta": [[4.922, 2.195, 7.664], [6.376, 1.382, 11.112], [7.135, 6.166, 6.591], [1.089, 6.164, 8.754], [3.666, 10.894, 2.274], [8.33, 4.471, 0.533], [9.34, 0.142, 4.323], [0.746, 0.615, 6.744], [7.359, 9.718, 6.974], [3.381, 6.549, 5.957], [9.996, 8.096, 3.38], [9.252, 4.184, 8.383], [3.825, 9.969, 7.492], [6.272, 0.916, 3.24], [10.152, 4.859, 5.028], [2.219, 3.16, 5.173], [5.079, 6.087, 1.217], [6.739, 8.851, 2.657], [2.423, 3.219, 1.428], [3.662, 4.68, 9.858], [1.925, 8.548, 3.241], [4.676, 9.245, 10.982], [0.162, 6.24, 1.076], [9.546, 1.172, 1.316], [7.472, 3.163, 5.137], [11.192, 9.452, 9.324]]}}, "structure_relaxed_by_dft": {"cubic_cell_side_angstrom": 11.338, "positions_angstrom": {"Hf": [[7.737, 9.837, 10.557], [0.618, 2.519, 9.619], [1.469, 0.158, 0.231]], "O": [[7.369, 4.995, 7.922], [9.957, 2.672, 9.169], [2.477, 3.157, 3.365], [1.752, 10.18, 2.12], [8.132, 0.58, 11.106], [1.611, 4.247, 9.442], [0.31, 6.444, 10.623], [3.509, 9.525, 3.663], [2.687, 1.231, 1.679], [1.025, 9.688, 10.606], [5.726, 2.126, 9.519], [0.949, 2.354, 0.338], [8.091, 7.837, 3.696], [8.005, 0.625, 2.362], [5.144, 9.697, 1.628], [0.408, 7.905, 8.361], [7.67, 10.503, 8.558], [7.74, 1.194, 4.803], [7.742, 9.204, 1.199], [4.458, 0.578, 3.724], [9.059, 3.499, 6.486], [6.455, 2.513, 6.658], [4.124, 7.569, 0.424], [5.454, 1.023, 1.473], [10.392, 7.892, 1.648], [2.852, 6.372, 9.472], [2.799, 7.11, 4.279], [0.883, 2.259, 7.561], [9.512, 9.064, 10.042], [0.481, 4.039, 5.351], [1.622, 0.858, 9.715], [6.831, 4.953, 5.103], [2.202, 10.753, 6.951], [3.816, 9.314, 9.22], [3.33, 4.675, 5.431], [6.223, 2.788, 3.688], [4.292, 3.968, 8.269], [8.591, 10.17, 5.672], [1.606, 7.324, 1.84], [6.595, 10.329, 3.784], [6.925, 5.543, 1.27], [10.486, 0.574, 5.659], [1.131, 4.662, 1.424], [3.421, 3.242, 11.119], [3.256, 8.294, 6.719], [7.043, 2.969, 0.53], [7.631, 7.904, 7.262], [10.601, 6.181, 3.768], [3.58, 2.333, 6.352], [9.569, 2.94, 0.782], [11.055, 10.847, 8.069], [6.311, 8.454, 10.356], [4.573, 0.377, 7.901], [10.718, 5.196, 8.196], [1.828, 6.056, 7.016], [5.854, 10.869, 10.659], [3.844, 4.781, 1.773], [5.553, 7.291, 2.675], [9.758, 5.443, 1.259], [5.534, 9.783, 6.516], [0.347, 8.605, 4.264], [9.698, 9.969, 3.287], [8.55, 4.806, 10.088], [1.537, 1.297, 5.12], [9.001, 3.756, 3.97], [3.38, 10.617, 0.246], [9.073, 6.073, 5.986], [5.121, 5.38, 10.72], [5.252, 6.546, 6.433], [10.754, 0.112, 0.414], [10.346, 1.246, 3.024]], "Ta": [[4.92, 2.188, 7.657], [6.351, 1.372, 11.106], [7.124, 6.176, 6.564], [1.088, 6.147, 8.742], [3.658, 10.874, 2.272], [8.3, 4.467, 0.538], [9.313, 0.17, 4.287], [0.743, 0.623, 6.726], [7.355, 9.711, 6.949], [3.372, 6.504, 5.929], [9.967, 8.077, 3.395], [9.213, 4.159, 8.343], [3.819, 9.927, 7.457], [6.252, 0.919, 3.268], [10.127, 4.835, 5.002], [2.198, 3.117, 5.177], [5.046, 6.062, 1.236], [6.708, 8.815, 2.672], [2.397, 3.207, 1.426], [3.654, 4.656, 9.842], [1.918, 8.525, 3.245], [4.66, 9.217, 10.949], [0.149, 6.248, 1.089], [9.531, 1.179, 1.288], [7.441, 3.187, 5.11], [11.159, 9.426, 9.282]]}}, "run_times": ["melt and quench on the learned potential PET-MAD-S 1.6 (with VASP's single points, to correct its pressure), 6 runs (97 to 100 atoms): 2,884 to 7,068 s each on 4 vCPUs (AMD EPYC, Intel Xeon).", "r²SCAN+rVV10 relaxation in VASP, 6 runs (97 to 100 atoms): 378 to 1,340 s each on 16 vCPUs (AMD EPYC).", "r²SCAN response to a field in VASP, 4 runs (97 to 100 atoms): 1,518 to 2,624 s each on 16 vCPUs (AMD EPYC).", "r²SCAN response to a field in VASP (again, by damped steps, as the Born charges had missed their sum rule) (100 atoms): 3,429 s on 16 vCPUs (AMD EPYC).", "r²SCAN+rVV10 force constants in VASP, 4 runs (97 to 100 atoms): 448 to 816 s each on 16 vCPUs (AMD EPYC).", "r²SCAN+rVV10 elastic constants in VASP, with no result: 831 s on 16 vCPUs (Intel Xeon).", "HSE06 levels in VASP, 4 runs (97 to 100 atoms): 226 to 358 s each on 16 vCPUs (AMD EPYC).", "r²SCAN optical spectrum in VASP, 4 runs (97 to 100 atoms): 769 to 919 s each on 16 vCPUs (AMD EPYC).", "r²SCAN+rVV10 elastic constants in VASP, 5 runs (97 to 100 atoms): 601 to 1,476 s each on 16 vCPUs (AMD EPYC)."]}